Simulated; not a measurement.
{"formula": "LuCu2O4", "space_group": "C2/c", "property": "dielectric response", "method": {"name": "r²SCAN finite displacements for the vibrations and the Born charges, by forces and Berry phases, and PBEsol+U (U = 7 eV on Cu) perturbation theory for the electronic permittivity, at 0 K, in its magnetic order", "program": "dft", "known_error": "In our tests on magnetic insulators, nearly all with a U, PBEsol's electronic permittivity on its own structures was typically 17% above the measured one (17 crystals, whose mean errors ran from 5 to 40%), and in CrN, where it stood in as it does here, both permittivities were about 35% above those of one measured film."}, "notes": ["The indices and the reflectance, at normal incidence, hold well below the gap and above the vibrations, and the polarisability is by Clausius and Mossotti's relation. A single permittivity is a mean over directions, and the single index and the reflectance follow from the mean electronic permittivity. The principal indices are listed lowest first, and the birefringence is their spread.", "Tensors have x along a and y in the plane of a and b, and a Born tensor is that of the atom at its site's listed position, with a row for each direction of the field. An element's sites are numbered in the structure's order.", "The listed frequencies are harmonic, at Γ and transverse, with each degenerate set given once. Stability away from Γ wasn't calculated.", "The remaining notes are on the crystal's structure and ground state.", "r²SCAN can choose the wrong magnetic order, or give one to a crystal that really has none."], "caution": "Some of these results are doubtful; see the notes after them.", "values": {"static_permittivity": 15.6, "electronic_permittivity": 9.31, "ionic_permittivity": 6.31, "refractive_index": 3.05, "principal_refractive_indices": [2.571, 3.024, 3.49], "birefringence": 0.918, "reflectance_below_the_gap": 0.256, "electronic_polarisability_Å3_per_formula_unit": 12.9, "static_permittivity_tensor": [[15.6, 0, -2.2], [0, 18.6, 0], [-2.2, 0, 12.7]], "electronic_permittivity_tensor": [[8.23, 0, -1.22], [0, 12.2, 0], [-1.22, 0, 7.52]], "born_charges_e": [{"site": "Lu", "mean": 4.04, "tensor": [[4.37, 0, -0.35], [0, 3.9, 0], [-0.17, 0, 3.85]]}, {"site": "Cu1", "mean": 1.95, "tensor": [[1.47, 0.42, 0.27], [0.64, 2.58, -0.31], [0.28, -0.41, 1.81]]}, {"site": "Cu2", "mean": 1.41, "tensor": [[2.25, -0.65, -0.91], [-0.06, 1.01, -0.92], [-1.21, 0.28, 0.96]]}, {"site": "O1", "mean": -1.92, "tensor": [[-2.18, -0.2, 0.72], [-0.39, -1.58, 0.55], [0.27, 0.33, -2.0]]}, {"site": "O2", "mean": -1.78, "tensor": [[-1.87, 0.51, -0.23], [0.6, -2.16, 0.49], [0.28, -0.48, -1.31]]}], "infrared_active_frequencies_cm-1": [141, 146, 154, 174, 183, 188, 199, 201, 210, 248, 262, 308, 361, 384, 429, 452, 473, 511, 514, 524, 594, 619, 628, 662], "permittivity_that_each_adds": [0.15, 0.58, 0.71, 0.01, 0.48, 0.27, 0.01, 0.05, 0.03, 0.91, 0.07, 0.52, 0.53, 0.11, 0.14, 0.02, 0.38, 0.31, 0.24, 0.03, 0.46, 0.27, 0.03, 0.01], "other_optical_frequencies_cm-1": [136, 142, 148, 305, 333, 343, 345, 404, 449, 488, 518, 536, 540, 557, 609], "highest_polar_longitudinal_frequency_cm-1": 664}, "structure": {"cell": {"a": 7.741, "b": 9.492, "c": 5.531, "beta": 133.64}, "sites": [["Lu", "4e", 0, 0.3752, 0.25], ["Cu", "4a", 0, 0, 0], ["Cu", "4c", 0.25, 0.25, 0], ["O", "8f", 0.1563, 0.1794, 0.2028], ["O", "8f", 0.2055, 0.4258, 0.0965]], "relaxed_in": "r²SCAN", "starting_structure": "a guess, made by putting other elements into another crystal's structure, and relaxing or resizing it with learned potentials"}, "ground_state": {"method": "r²SCAN", "program": "dft", "energy_above_hull_meV_per_atom": 0, "magnetic_order": "antiferromagnetic"}, "notes_on_the_results": {"notes": ["Perturbation theory here doesn't take r²SCAN with spin, so the electronic permittivity is PBEsol+U's, on the same structure. HSE06 gave no electronic permittivity. The response to a field didn't converge with the k-points of our usual mesh, and no finer one was run. So PBEsol stood in for HSE06, with a U of 7 eV on Cu. In our tests PBEsol+U's value was 8 to 34% above HSE06's in seven magnets, and 81% in one with a narrow gap, so it doesn't compare well with another crystal's in HSE06.", "Of the 6.31 that the ions add to the mean permittivity, 0.91 comes from the vibration at 248 cm⁻¹ (kinetic energy 66% Cu, 23% O and 12% Lu), 0.71 from that at 154 cm⁻¹ (50% Cu and 44% Lu) and 0.58 from that at 146 cm⁻¹ (53% Cu and 38% Lu). The lowest vibration that adds 0.1 or more is at 141 cm⁻¹ (68% Cu and 30% Lu), and adds 0.15. The polar vibrations' mean frequency, weighted by what each adds and taken over inverse squares, is 227 cm⁻¹.", "The lowest optical vibration's kinetic energy is 99% Lu, and the highest one's 86% O and 14% Cu.", "With so narrow a gap the electronic permittivity can be far off.", "Whether it has a gap depends on its magnetic state, since it is a metal in at least one other that was tried.", "The structure's symmetry forbids piezoelectricity.", "For comparison, the crystal was relaxed again and calculated wholly in PBEsol, with a U of 7 eV on Cu. Its volume there is 0.1% smaller. That gives a mean electronic permittivity of 9.48 and a static one of 15.6, with the lowest vibration at 129 cm⁻¹. That relaxation, and any run in PBEsol with phonons or Berry phases, count in this record's times, but not in its values.", "A separate calculation in HSE06, on the structure that is given, and free to go on to a finer k-mesh, gave a mean electronic permittivity of 5.96. HSE06 was usually the nearer to measurement in our tests on magnets, so this record's electronic permittivity and indices may be too high by more than its known error says. But with so narrow a gap HSE06's can be far off too.", "The remaining notes are on the crystal's structure and ground state.", "Without a U, the gap in r²SCAN of a compound with moments on an open d shell can be several times too narrow."]}, "run_times": {"this_property": ["r²SCAN finite-difference Γ-point phonons with their ground state (14 atoms, 245 k-points, spin-polarised): 34 min on 16 vCPUs (AMD EPYC).", "r²SCAN single point with Berry-phase polarisation, 22 runs (14 atoms, 7×7×7 k-mesh, spin-polarised): 2.1 to 3.7 min each on 16 vCPUs (AMD EPYC), summing to 63 min.", "HSE06 single point (14 atoms, 60 k-points, spin-polarised): 46 s on 16 vCPUs (AMD EPYC).", "HSE06 DFPT permittivity and Born charges with their ground state (14 atoms, 60 k-points, spin-polarised): 23 min on 32 vCPUs (AMD EPYC).", "PBEsol+U single point, 6 runs (14 atoms, spin-polarised): from 8 s (32 k-points, light settings) to 21 s (4×4×4 k-mesh) on 4 vCPUs (AMD EPYC), summing to 77 s.", "PBEsol+U single point, 2 runs (14 atoms, spin-polarised): 17 s (245 k-points) and 21 s (256 k-points) on 16 vCPUs (AMD EPYC).", "PBEsol+U search for the lowest filling of the orbitals, 3 runs (14 atoms, 16 k-points, spin-polarised, light settings): 11 s each on 4 vCPUs (AMD EPYC), summing to 33 s.", "PBEsol+U single point with band energies, 6 runs (14 atoms, spin-polarised): from 18 s (245 k-points, bands at 39 k-points) to 34 s (256 k-points, bands at 447 k-points) on 16 vCPUs (AMD EPYC), summing to 2.4 min.", "PBEsol+U DFPT permittivity and Born charges with their ground state (14 atoms, 245 k-points, 768-point k-mesh for the field's response in a reduced basis, spin-polarised): 11 min on 32 vCPUs (AMD EPYC).", "PBEsol+U relaxation (14 atoms, 128 k-points, spin-polarised, 7 steps): 21 s on 16 vCPUs (AMD EPYC).", "PBEsol+U DFPT Γ-point phonons, permittivity and Born charges with their ground state (14 atoms, 256 k-points, 1,760-point k-mesh for the field's response in a reduced basis, spin-polarised): 49 min on 32 vCPUs (Intel Xeon).", "Together these used 71 vCPU-hours."]}}